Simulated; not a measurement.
{"formula": "MgB4", "space_group": "Pnma", "property": "relaxed structure and ground state", "method": {"name": "r²SCAN", "program": "ABINIT 10.8.3", "in_general": "The crystal is relaxed with density functional theory in ABINIT, a plane-wave PAW code, using r²SCAN, a meta-GGA functional, with spin. DFT starts from a learned potential's guess (PET-MAD or PET-OMat) where that lies near the starting structure, and from the starting structure too where the guess goes far. A few collinear magnetic orders are tried wherever a moment survives, and the relaxation keeps the starting symmetry unless such an order lowers it. All this is at 0 K, for perfectly ordered crystals, without zero-point energy, spin–orbit coupling, a Hubbard U or long-range dispersion forces. ABINIT's PAW files are the JTH set, which was made with PBE."}, "structure": {"cell": {"a": 5.488, "b": 4.383, "c": 7.401}, "sites": [["Mg", "4c", 0.0434, 0.25, 0.1386], ["B", "4c", 0.0523, 0.25, 0.6479], ["B", "4c", 0.2216, 0.25, 0.8475], ["B", "8d", 0.1327, 0.0581, 0.4372]], "relaxed_in": "r²SCAN", "starting_structure": "a measured one from the Crystallography Open Database", "before_relaxation": {"space_group": "Pnma", "cell": {"a": 5.464, "b": 4.428, "c": 7.472}, "sites": [["Mg", "4c", 0.051, 0.25, 0.136], ["B", "4c", 0.059, 0.25, 0.646], ["B", "4c", 0.225, 0.25, 0.843], ["B", "8d", 0.13, 0.058, 0.434]]}}, "values": {"volume_Å3_per_atom": 8.9, "density_g_per_cm3": 2.52, "formation_energy_eV_per_atom": -0.174, "band_gap_eV": 0.44, "least_direct_gap_eV": 0.86, "magnetic_order": "none"}, "measured": ["Measured at an unlisted temperature: a = 5.464 Å, b = 4.428 Å and c = 7.472 Å (Comptes Rendus Hebdomadaires des Seances de l'Academie des Sciences, Serie C, Sciences Chimiques 275, 41, 1972; COD 1511477). The relaxed volume is 1.5% smaller. In the measured cell, the relaxed fractional coordinates put every atom within 0.05 Å of its measured place."], "notes_on_the_results": {"notes": ["Relaxed MgB₄: space group Pnma, 20 atoms in the primitive cell, 8.90 Å³ per atom, 2.52 g/cm³", "Neighbours: Mg has 11 B at 2.37 to 2.75 Å [2 more B at 2.98 Å]. B1 has 6 B at 1.75 to 1.83 Å and 2 Mg at 2.75 Å. B2 has 4 B (2 at 1.70, 1 at 1.75 and 1 at 1.82 Å) and 3 Mg (1 at 2.37 and 2 at 2.63 Å). B3 has 5 B at 1.68 to 1.83 Å and 3 Mg (1 at 2.41, 1 at 2.47 and 1 at 2.68 Å). The shortest Mg–Mg distance is 3.04 Å.", "Formation energy: −0.174 eV per atom, from hcp Mg (space group P6_3/mmc) and α-rhombohedral B (space group R-3m).", "Magnetism: no moments survive from a start with parallel spins.", "Band gap (r²SCAN): 0.44 eV, indirect, from Γ to a point near k = (0.34, 0, 0.47). The least direct gap is 0.86 eV, at a point near k = (0, 0, 0.13). Here k is in the reciprocal axes of the conventional cell."]}, "run_times": {"this_calculation": ["ABINIT, r²SCAN single point, 2 runs (20 atoms): 2.3 min (120 k-points) and 3.0 min (36 k-points, spin-polarised, light settings) on 16 vCPUs (AMD EPYC).", "The learned potential PET-OMat, finite-difference Hessian to precondition DFT's relaxation (20 atoms): 11 s on 4 vCPUs (Intel Xeon).", "ABINIT, r²SCAN relaxation (20 atoms, 72 k-points, 4 steps): 9.7 min on 16 vCPUs (AMD EPYC).", "ABINIT, r²SCAN single point with band energies (20 atoms, 120 k-points, bands at 172 k-points): 5.0 min on 16 vCPUs (AMD EPYC).", "Together these used 5.3 vCPU-hours."]}}